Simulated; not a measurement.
{"formula": "LaAu4Ga4", "space_group": "P4_2/nmc", "property": "plasma frequency and Fermi velocity", "method": {"name": "r²SCAN", "program": "The DFT code and BoltzTraP2 26.3.1", "known_error": "In our tests on 28 metals, its plasma frequencies missed the measured ones by 13% in the median and were mostly too high, most of all in the magnets Fe and FeSn, at 1.7 and 2.6 times the measured."}, "notes": ["BoltzTraP2 interpolated the bands from 168 irreducible k-points. The sums over the Fermi surface are at 300 K, without spin–orbit coupling. The plasma frequency is Drude's, unscreened. All electrons are taken to have one mean free path λ, which isn't calculated. Correlations that make electrons heavier are left out."], "structure": {"origin_choice": 2, "cell": {"a": 6.309, "c": 8.862}, "sites": [["La", "2a", 0.75, 0.25, 0.75], ["Au", "8g", 0.25, 0.0285, 0.5666], ["Ga", "8g", 0.25, 0.0302, 0.8584]], "relaxed_in": "r²SCAN", "starting_structure": "a calculated one from the Alexandria database"}, "values": {"plasma_frequency_eV": 4.45, "rms_fermi_velocity_1e5_m_per_s": 6.2, "resistivity_times_mean_free_path_1e-16_ohm_m2": 16.4, "lowest_plasma_frequency_eV": 3.79, "highest_plasma_frequency_eV": 4.75, "resistivity_times_mean_free_path_along_best_axis_1e-16_ohm_m2": 14.2, "resistivity_times_mean_free_path_along_worst_axis_1e-16_ohm_m2": 23.6}, "ground_state": {"method": "r²SCAN", "program": "dft", "energy_above_hull_meV_per_atom": 55, "magnetic_order": "none"}, "notes_on_the_results": {"notes": ["The plasma frequency is 4.75 eV in the ab plane and 3.79 along c, with a root mean square of 4.45. On their own k-mesh, these sums have 0.39 states per eV and atom at the Fermi level.", "The resistivity times λ is 14.2 × 10⁻¹⁶ Ω m² in the ab plane and 23.6 along c, with a harmonic mean of 16.4."]}, "run_times": {"this_property": ["r²SCAN single point with band energies, 5 runs (18 atoms, 150 k-points): from 9 s (bands at 32 k-points) to 92 s (bands at 320 k-points) on 16 vCPUs, summing to 4.0 min.", "BoltzTraP2, band interpolation and Boltzmann transport, 3 runs (18 atoms, 8 bands): from 4 s (32 irreducible k-points) to 6 s (168 irreducible k-points) on 4 vCPUs (Intel Xeon), summing to 15 s.", "Together these used 64 vCPU-minutes."]}}